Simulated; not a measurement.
{"formula": "Ge2SiAs3", "space_group": "C2/m", "property": "Bader charges", "method": {"name": "r²SCAN+rVV10, with Bader's analysis of the density", "program": "our DFT code", "known_error": "In our tests on over 100 crystals, our DFT code's and VASP's mean charges of an element differed by 0.01 e in the median, and by about 0.3 e at most, in perchlorates, where our DFT code's match a calculation with all the electrons."}, "notes": ["Sites are numbered by element in the order of the structure's list, and are given only where an element's atoms differ by 0.05 e or more.", "A Bader charge is not an oxidation state: in a salt it's usually smaller, and in an alloy it also counts how the atoms share the space.", "Our own script averages the atoms' charges, and gives any maximum of the density on a bond between two like atoms of a non-metal or metalloid to those atoms."], "caution": "The crystal's structure or ground state is in some doubt; see the notes after the results.", "structure": {"cell": {"a": 16.115, "b": 3.741, "c": 9.607, "beta": 104.11}, "sites": [["Ge", "4i", 0.0685, 0, 0.0895], ["Ge", "4i", 0.2598, 0, 0.7049], ["Si", "4i", 0.371, 0, 0.5799], ["As", "4i", 0.0385, 0, 0.3313], ["As", "4i", 0.3406, 0, 0.3256], ["As", "4i", 0.3428, 0, 0.9547]], "relaxed_in": "r²SCAN+rVV10", "starting_structure": "a calculated one, made by putting other elements into a structure from the Materials Project or the Crystallography Open Database and relaxing it with the learned potential PET-OMat"}, "values": {"mean_charges_e": {"Ge": 0.27, "Si": 0.88, "As": -0.47}, "charges_of_unlike_sites_e": {"Ge1": 0.31, "Ge2": 0.23, "As1": -0.65, "As2": -0.45, "As3": -0.32}, "mean_basin_volumes_Å3": {"Ge": 19.6, "Si": 15.3, "As": 28.6}}, "ground_state": {"method": "r²SCAN+rVV10", "program": "our DFT code", "energy_above_hull_meV_per_atom": 4, "magnetic_order": "none"}, "notes_on_the_results": {"notes": ["The remaining notes are on the crystal's structure and ground state.", "At its size, the gap in r²SCAN+rVV10 is typically 20 to 40% too narrow, by our tests, and can be under half the real one."]}, "run_times": {"this_property": ["Our DFT code, r²SCAN+rVV10 single point with Bader charges (12 atoms, 144 k-points): 12 s on 16 vCPUs (AMD EPYC)."]}}